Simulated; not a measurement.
{"material": "amorphous Si₄₄Se₅₆", "family": "infrared chalcogenide glasses", "design": {"base": "Se", "second": "Si", "second_percent": 44, "third": null, "third_percent": 0, "fourth": null, "fourth_percent": 0}, "nominal_atomic_percent": {"Se": 56.0, "Si": 44.0}, "method": "One cell of this glass, which learned potentials quenched from the melt and DFT then relaxed. One cell's values scatter about the glass's. The melts were cooled under a load, which was chosen to bring six trial glasses near their measured densities. So fast a quench leaves more disorder than a real glass has, and the composition may really crystallise or unmix. VASP then calculated the cells in r²SCAN+rVV10 at one k-point, without spin. A cell counts as relaxed if no force is over 0.15 eV/Å. A learned potential proposes how the ions follow a strain or a field, and directions in which it slides are pinned. That can leave one cell's modulus a fifth too high. The moduli are Voigt's averages, an upper bound. Neighbours are counted within 0.4 Å of the sum of their covalent radii but not across four-membered rings, and their means are over the atoms. The mean bond length averages each kind of bond's median. The formation energy is from the elements' crystals and molecules, whose runs had their own cutoff and k-meshes, with no correction. The electrons' responses are plain r²SCAN's. The spectrum is of independent electrons on a finer mesh, with the empty bands raised by HSE06's shift. Tauc's line is fitted where α is 100,000 to 400,000 per cm. The index is at 1550 nm, from that spectrum alone. The index leaves out the defects' absorption, below the Tauc gap or under 0.25 eV in r²SCAN. A nearly gapless cell's index can be a fifth from the others'.", "check_against_measurements": {"summary": "Against measurements on chalcogenide films and glasses, this method's mean error, and its root-mean-square error in a change, were: density 3% low and 4% (32 cases, and 1 with no value); Young's modulus 14% low and 20% (32 cases); index 7% high and 11% (18 cases); dielectric constant κ 4% high and 24% (8 cases, and 2 with no value); Tauc gap 22% low and 29% (27 cases). Over amorphous materials of all sorts, they were 1% high and 2% for 50 bond lengths, and 1% high and 13% for 53 coordination numbers. Between like materials the Tauc gap did no better than predicting no change. There were too few cases to judge dielectric constant κ. No formation energy or thermal conductivity was compared.", "properties": {"density": {"bar": "met", "least_change_taken_as_resolved": "10%"}, "Young's modulus": {"bar": "missed, with an error in a change of 20%, against a bar of 13% and 44% for predicting no change", "least_change_taken_as_resolved": "22%"}, "refractive index": {"bar": "missed, with an error in a change of 11%, against a bar of 3.5% and 22% for predicting no change", "least_change_taken_as_resolved": "13%"}, "mean bond length": {"bar": "missed, with an error in a change of 2.7% among films, against a bar of 2% and 22% for predicting no change", "least_change_taken_as_resolved": "4%"}, "mean coordination number": {"bar": "missed, with an error in a change of 13% (15% among films), against a bar of 10% and 69% for predicting no change", "least_change_taken_as_resolved": "17%"}}, "failed": {"Tauc gap, between like materials": "an error in a change of 29%, against a bar of 9% and 24% for predicting no change"}}, "atoms_in_the_cell": {"Se": 56, "Si": 44}, "density_g_per_cm3": 2.823, "youngs_modulus_gpa": 14.2, "mean_coordination": 2.88, "mean_bond_length_angstrom": 2.307, "formation_energy_ev_per_atom": -0.281, "static_dielectric_constant": 5.757, "refractive_index": 2.179, "tauc_gap_ev": 2.206, "bulk_modulus_gpa": 8.526, "shear_modulus_gpa": 5.808, "electronic_dielectric_constant": 4.575, "hse06_gap_between_levels_at_gamma_ev": 1.365, "failures": [], "structure_from_the_learned_potential": {"cubic_cell_side_angstrom": 14.804, "positions_angstrom": {"Se": [[9.636, 0.057, 11.304], [11.042, 7.308, 4.575], [9.943, 6.241, 11.893], [1.662, 12.039, 10.374], [7.422, 13.146, 2.45], [6.443, 1.12, 4.202], [4.219, 0.89, 7.014], [2.031, 13.296, 1.995], [0.943, 9.688, 6.142], [2.283, 1.994, 0.959], [0.098, 0.869, 10.621], [0.14, 6.739, 3.412], [3.795, 1.762, 10.99], [5.006, 13.452, 14.692], [7.398, 1.686, 13.483], [1.717, 5.207, 13.716], [13.98, 2.769, 14.254], [10.391, 14.356, 14.735], [1.894, 14.281, 13.278], [12.672, 11.433, 4.969], [5.961, 13.974, 10.912], [10.809, 11.709, 2.055], [4.987, 10.819, 11.741], [11.801, 13.267, 8.265], [9.66, 3.287, 10.001], [0.087, 10.368, 2.484], [12.498, 9.481, 8.143], [8.08, 12.013, 13.39], [13.695, 14.69, 1.561], [11.452, 3.679, 5.698], [7.448, 5.494, 5.632], [14.324, 5.782, 7.07], [0.983, 13.521, 5.689], [7.486, 6.392, 9.333], [13.727, 7.056, 10.721], [4.513, 12.562, 4.724], [11.841, 0.337, 5.306], [1.097, 4.335, 10.202], [9.267, 12.358, 5.642], [7.94, 1.191, 7.624], [11.516, 9.581, 11.868], [3.703, 4.592, 6.042], [14.489, 3.043, 3.338], [7.614, 4.778, 1.829], [13.416, 12.562, 12.107], [8.957, 8.951, 14.757], [4.506, 5.216, 10.127], [11.009, 6.51, 0.786], [8.157, 9.445, 3.519], [14.307, 8.311, 14.714], [0.908, 2.229, 6.979], [12.731, 3.214, 8.905], [3.649, 9.043, 3.595], [10.827, 3.1, 13.393], [10.817, 6.519, 8.127], [3.127, 10.061, 14.743]], "Si": [[1.816, 1.387, 12.021], [6.188, 1.869, 6.337], [4.714, 11.029, 3.015], [7.556, 2.478, 9.519], [10.798, 2.907, 0.889], [11.407, 13.024, 6.033], [11.889, 7.35, 12.041], [6.304, 4.47, 8.94], [3.697, 11.956, 1.082], [8.452, 4.312, 3.908], [12.255, 4.894, 7.448], [5.893, 4.168, 6.624], [13.181, 9.254, 10.308], [5.987, 12.575, 12.737], [13.365, 11.616, 8.284], [9.53, 5.533, 9.738], [14.804, 3.879, 8.249], [9.623, 1.154, 13.297], [2.318, 12.49, 4.149], [8.512, 2.673, 1.431], [14.086, 4.998, 2.212], [3.136, 3.492, 9.63], [14.302, 11.319, 10.391], [0.053, 1.821, 1.463], [11.78, 4.693, 2.074], [8.531, 1.936, 3.65], [1.514, 2.91, 13.803], [7.148, 10.413, 14.755], [6.91, 10.904, 2.28], [7.464, 0.848, 11.306], [3.073, 2.83, 7.357], [14.458, 5.068, 14.702], [11.496, 0.775, 1.527], [14.55, 11.65, 6.26], [10.656, 5.08, 4.086], [11.531, 8.128, 2.494], [13.9, 8.362, 2.178], [1.762, 10.222, 4.087], [5.134, 9.556, 13.675], [12.843, 6.681, 14.076], [9.805, 9.653, 1.961], [0.544, 13.632, 11.589], [9.434, 12.975, 3.443], [10.358, 0.345, 3.567]]}}, "structure_relaxed_by_dft": {"cubic_cell_side_angstrom": 14.93, "positions_angstrom": {"Se": [[9.87, 0.087, 11.54], [11.033, 7.457, 4.595], [10.173, 6.135, 11.981], [1.609, 12.182, 10.618], [7.48, 13.352, 2.51], [6.567, 1.17, 4.312], [4.488, 0.83, 7.268], [2.035, 13.446, 1.892], [0.971, 9.778, 6.018], [2.157, 2.066, 0.884], [14.841, 0.856, 10.731], [0.01, 6.85, 3.397], [3.632, 1.46, 11.171], [4.929, 13.721, 14.583], [7.368, 1.664, 13.422], [1.491, 5.257, 13.768], [13.921, 2.816, 14.377], [10.332, 14.639, 0.141], [1.49, 14.447, 13.521], [12.809, 11.576, 4.942], [6.222, 14.01, 10.844], [10.878, 11.89, 2.04], [5.238, 10.862, 11.825], [11.961, 13.234, 8.306], [9.939, 3.207, 10.07], [0.044, 10.523, 2.428], [12.774, 9.468, 8.144], [8.146, 12.297, 13.613], [13.738, 14.897, 1.639], [11.677, 3.763, 5.695], [7.68, 5.465, 5.942], [14.555, 5.783, 7.151], [1.011, 13.62, 5.646], [7.632, 6.254, 9.568], [13.932, 7.121, 10.87], [4.524, 12.734, 4.605], [11.893, 0.346, 5.452], [1.247, 4.346, 10.239], [9.392, 12.442, 5.632], [8.229, 1.123, 7.638], [11.554, 9.559, 11.811], [3.914, 4.522, 6.27], [14.546, 3.139, 3.334], [7.605, 4.879, 2.106], [13.325, 12.615, 12.038], [9.028, 9.151, 14.87], [4.763, 4.845, 10.478], [11.005, 6.637, 0.847], [8.179, 9.656, 3.501], [14.291, 8.458, 14.837], [1.099, 2.205, 7.057], [12.971, 3.161, 8.888], [3.678, 9.259, 3.415], [10.761, 3.218, 13.68], [11.025, 6.498, 8.256], [3.138, 10.316, 14.705]], "Si": [[1.607, 1.362, 12.164], [6.411, 1.824, 6.464], [4.75, 11.259, 2.849], [7.859, 2.357, 9.571], [10.682, 2.996, 1.049], [11.525, 13.115, 6.063], [12.032, 7.371, 12.115], [6.526, 4.3, 9.133], [3.747, 12.155, 0.893], [8.551, 4.348, 4.101], [12.466, 4.896, 7.496], [6.104, 4.095, 6.831], [13.331, 9.284, 10.358], [6.078, 12.707, 12.776], [13.578, 11.633, 8.266], [9.726, 5.451, 9.829], [0.131, 3.858, 8.296], [9.616, 1.232, 13.507], [2.327, 12.643, 4.037], [8.35, 2.703, 1.441], [14.071, 5.087, 2.227], [3.238, 3.299, 9.824], [14.419, 11.381, 10.434], [14.874, 1.902, 1.454], [11.761, 4.789, 2.117], [8.637, 2.024, 3.684], [1.305, 2.962, 13.873], [7.162, 10.584, 14.817], [6.98, 11.113, 2.198], [7.661, 0.761, 11.332], [3.261, 2.738, 7.54], [14.395, 5.112, 14.824], [11.555, 0.919, 1.67], [14.715, 11.742, 6.208], [10.728, 5.203, 4.176], [11.555, 8.29, 2.509], [13.94, 8.522, 2.177], [1.777, 10.38, 3.97], [5.225, 9.494, 13.752], [12.85, 6.8, 14.237], [9.845, 9.845, 1.955], [0.33, 13.744, 11.715], [9.521, 13.163, 3.453], [10.436, 0.42, 3.682]]}}, "run_times": ["melt and quench on a learned NEP in LAMMPS, and an anneal on PET-MAD-S 1.6, 6 runs (100 atoms): 1,025 to 1,618 s each on 4 vCPUs (AMD EPYC).", "r²SCAN+rVV10 relaxation in VASP, 6 runs (100 atoms): 520 to 2,048 s each on 16 vCPUs (AMD EPYC, Intel Xeon).", "r²SCAN response to a field in VASP, 4 runs (100 atoms): 1,579 to 2,584 s each on 16 vCPUs (AMD EPYC, Intel Xeon).", "r²SCAN+rVV10 force constants in VASP, 4 runs (100 atoms): 513 to 902 s each on 16 vCPUs (AMD EPYC, Intel Xeon).", "r²SCAN+rVV10 elastic constants in VASP, 6 runs (100 atoms): 1,045 to 1,796 s each on 16 vCPUs (AMD EPYC, Intel Xeon).", "HSE06 levels in VASP, 4 runs (100 atoms): 82 to 238 s each on 16 vCPUs (AMD EPYC, Intel Xeon).", "r²SCAN optical spectrum in VASP, 4 runs (100 atoms): 443 to 926 s each on 16 vCPUs (AMD EPYC, Intel Xeon)."]}